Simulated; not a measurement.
{"material": "ZnO with Na on 16.7% of the cation sites and Y on 16.7% of the cation sites, stress-free", "wanted": "its permittivity, stiffness and piezoelectric constants", "series": ["ZnO with 8 Na on cation sites and 8 X on cation sites, in a cell of 48 formula units, stress-free: the element X changes", "ZnO with n Na on cation sites and n Y on cation sites, in a cell of 48 formula units, stress-free: the number n changes"], "method": "Plane-wave PAW DFT in our DFT code, at 0 K, in a neutral periodic cell of 48 formula units, Zn32Na8Y8O48, with a smooth cutoff centred at 570 eV (510 in HSE06). Structures were searched with the learned potential PET-MAD, and relaxed on the forces of r²SCAN+rVV10. The cations are in one fixed quasi-random arrangement. The cell's a and c are relaxed, and it keeps its hexagonal shape. Values in r²SCAN, PBEsol, LDA and HSE06 are each relaxed again in that functional, on its own lattice. Gaps are between the last filled and the first empty level on four k-points that include Γ, after a search for lower electronic states. Optical permittivities and Born charges are by perturbation theory, on k-points that our DFT code refines. The ions' harmonic response, the stiffness and the Berry phases are by finite differences on a shifted 2×2×2 k-mesh, and in HSE06 on those four points.", "definitions": "Permittivities are relative and at fixed strain, stiffnesses are at fixed field, and piezoelectric constants are the proper ones. All are those of one domain, with no part from moving walls, hopping defects or a change of phase. Axis 3 is c, from a cation to the anion that it bonds along c, and the tensors are averaged about it. d33f = e33/C33 and e31f = e31 − e33·C13/C33 are a clamped film's, kt² = e33²/(e33² + ε₀·ε33·C33), and the sound speed is the longitudinal one at open circuit. The effective polar frequency is that at which one vibration with all the Born charges' strength would give the ions' part of the permittivity. The shifts are means along axis 3, for a field or a strain along it, and linearity is tested only there. Coordinations are Hoppe's effective ones.", "known_errors": ["Mean errors of r²SCAN+rVV10 against measurements at room temperature, with marks that were set beforehand: undoped wurtzites' stiffness, 5% on 15 values (mark 10%); undoped wurtzites' piezoelectric constants, 17% on 6 values (mark 20%); undoped wurtzites' static permittivity, 8% on 5 values (mark 15%); d33 in wurtzite alloys other than AlScN, 57% on 4 values (mark 30%), which misses; their gain in d33, 37% on 6 changes with doping (mark 50%); wurtzites' optical permittivity, 12% on 11 values (mark 10%) and 37% on 5 changes with doping (mark 50%), which misses.", "For ZnO and its alloys alone, the sizes were off by these amounts: static permittivity +12 to +18% (2 values); constants e +9 to +43% (3 values); constants d +71 to +122% (2 values); stiffness −19 to +14% (5 values); optical permittivity +13 to +20% (7 values).", "Most alloys' measured values are films' or resonators', and laboratories differ by up to about half, so that error may not all be the method's. Strained films, GaN's piezoelectric constants and hosts other than AlN, GaN and ZnO weren't checked against measurements.", "Against denser k-meshes, in three alloys, the semilocal permittivities, stiffnesses and e33 moved by 0.2% at most, and the shears' e by under 2%.", "In 8 polar cells VASP, along our DFT code's patterns of shifts, differed on average by 12.6% in the ions' part of ε33, 1.2% in e33 and 0.3% in C33.", "In 12 nitride alloys, the standard deviation between two or three quasi-random arrangements was 0 to 8% in e33, 1 to 12% in d33f and 0 to 5% in ε33."], "doubts": ["Some of these results are doubtful; see the notes after them."], "phases": {"wurtzite": {"static_permittivity_33": {"r²SCAN+rVV10": 12.73, "r²SCAN": 15.89, "PBEsol": 15.4, "LDA": 13.17, "HSE06": 13.9}, "static_permittivity_11": {"r²SCAN+rVV10": 11.47, "r²SCAN": 20.4, "PBEsol": 13.09, "LDA": 11.73, "HSE06": 9.87}, "optical_permittivity_33": {"r²SCAN+rVV10": 3.96, "r²SCAN": 3.91, "PBEsol": 4.45, "LDA": 4.39, "HSE06": 3.52}, "optical_permittivity_11": {"r²SCAN+rVV10": 3.92, "r²SCAN": 3.88, "PBEsol": 4.37, "LDA": 4.32, "HSE06": 3.49}, "e33_C_per_m2": {"r²SCAN+rVV10": 1.58, "PBEsol": 2.08, "LDA": 1.61, "HSE06": 2.28}, "e31_C_per_m2": {"r²SCAN+rVV10": -0.62, "PBEsol": -0.34, "LDA": -0.64, "HSE06": -0.39}, "e15_C_per_m2": {"r²SCAN+rVV10": -0.48, "PBEsol": -0.32, "LDA": -0.51, "HSE06": -0.33}, "d33_pm_per_V": {"r²SCAN+rVV10": 24.5, "PBEsol": 32.0, "LDA": 23.0, "HSE06": 42.6}, "d31_pm_per_V": {"r²SCAN+rVV10": -11.3, "PBEsol": -11.8, "LDA": -10.9, "HSE06": -15.2}, "d15_pm_per_V": {"r²SCAN+rVV10": -15.1, "PBEsol": -9.9, "LDA": -16.4, "HSE06": -8.7}, "d33f_pm_per_V": {"r²SCAN+rVV10": 11.94, "PBEsol": 18.32, "LDA": 11.49, "HSE06": 21.32}, "e31f_C_per_m2": {"r²SCAN+rVV10": -1.5, "PBEsol": -1.55, "LDA": -1.5, "HSE06": -1.99}, "thickness_coupling_kt2_percent": {"r²SCAN+rVV10": 14.4, "PBEsol": 21.8, "LDA": 13.7, "HSE06": 28.3}, "C33_GPa": {"r²SCAN+rVV10": 133, "PBEsol": 114, "LDA": 140, "HSE06": 107}, "C11_GPa": {"r²SCAN+rVV10": 127, "PBEsol": 122, "LDA": 132, "HSE06": 144}, "C12_GPa": {"r²SCAN+rVV10": 86, "PBEsol": 86, "LDA": 86, "HSE06": 93}, "C13_GPa": {"r²SCAN+rVV10": 73, "PBEsol": 66, "LDA": 74, "HSE06": 75}, "C44_GPa": {"r²SCAN+rVV10": 32, "PBEsol": 32, "LDA": 31, "HSE06": 38}, "sound_speed_along_c_km_per_s": {"r²SCAN+rVV10": 5.52, "PBEsol": 5.37, "LDA": 5.56, "HSE06": 5.5}, "gap_eV": {"r²SCAN+rVV10": 1.47, "r²SCAN": 1.5, "PBEsol": 1.0, "LDA": 1.07, "HSE06": 2.64}, "lattice_constants_A": {"r²SCAN+rVV10": [3.389, 5.145], "r²SCAN": [3.403, 5.173], "PBEsol": [3.394, 5.171], "LDA": [3.346, 5.101], "HSE06": [3.418, 5.202]}, "no_value": {"r²SCAN": "It's unstable against some strain, so nothing that rests on its stiffness is given."}, "what_explains_them_in_r²SCAN+rVV10": {"c_over_a": 1.518, "mean_u": 0.4009, "least_and_most_buckling_of_a_column_A": [0.25, 0.67], "volume_per_cation_site_A3": 25.58, "density_g_per_cm3": 5.079, "by_element": {"Zn": {"coordination": 3.9, "bond_A": 1.976, "bader_charge_e": 1.26, "born_charge_11_33_e": [2.04, 2.05], "shift_against_O_pm_per_MV_per_cm": 0.48, "shift_against_O_pm_per_percent_of_strain": 1.28}, "Na": {"coordination": 4.0, "bond_A": 2.236, "bader_charge_e": 0.85, "born_charge_11_33_e": [1.01, 1.06], "shift_against_O_pm_per_MV_per_cm": 0.46, "shift_against_O_pm_per_percent_of_strain": 2.53}, "Y": {"coordination": 4.5, "bond_A": 2.188, "bader_charge_e": 2.16, "born_charge_11_33_e": [3.42, 3.71], "shift_against_O_pm_per_MV_per_cm": 0.8, "shift_against_O_pm_per_percent_of_strain": 1.81}, "O": {"coordination": 3.7, "bond_A": 2.027, "bader_charge_e": -1.35, "born_charge_11_33_e": [-2.1, -2.16]}}, "largest_shear_stress_that_the_held_shape_leaves_GPa": 1.3, "effective_polar_frequency_11_33_per_cm": [301, 288], "ions'_part_of_the_permittivity_33": {"linear": 8.77, "between fields of ±1 MV/cm": 8.78}, "with_the_ions_clamped": {"e33_C_per_m2": -0.45, "C33_GPa": 256}, "ions'_part_of_e33_C_per_m2": {"linear": 2.03, "between strains of ±0.5%": 2.04}}}}, "changes": {"from": "ZnO, stress-free", "the wurtzite phase's static permittivity along c": {"r²SCAN+rVV10": 3.21, "r²SCAN": 6.24, "PBEsol": 4.54, "LDA": 3.06, "HSE06": 4.86, "methods_agree_on_the_sign": "yes"}, "the wurtzite phase's e33, in C/m²": {"r²SCAN+rVV10": 0.25, "PBEsol": 0.83, "LDA": 0.29, "HSE06": 1.12, "methods_agree_on_the_sign": "yes"}, "the wurtzite phase's d33 with its plane clamped, in pm/V": {"r²SCAN+rVV10": 5.99, "PBEsol": 12.57, "LDA": 5.98, "HSE06": 16.02, "methods_agree_on_the_sign": "yes"}, "the wurtzite phase's thickness coupling kt², in %": {"r²SCAN+rVV10": 5.8, "PBEsol": 14.9, "LDA": 6.2, "HSE06": 21.2, "methods_agree_on_the_sign": "yes"}, "the wurtzite phase's C33, in GPa": {"r²SCAN+rVV10": -90, "PBEsol": -103, "LDA": -99, "HSE06": -112, "methods_agree_on_the_sign": "yes"}}, "r²SCAN+rVV10_structure_of_the_wurtzite_phase": {"cell_A": [[10.166, 0.0, 0.0], [0.0, 11.738, 0.0], [0.0, 0.0, 10.29]], "fractional_positions": {"Zn": "0.9700 0.0150 0.9982; 0.1605 0.2314 0.9996; 0.9964 0.1573 0.2485; 0.9811 0.0081 0.4977; 0.1382 0.2579 0.4967; 0.9855 0.1678 0.7535; 0.1737 0.3969 0.7559; 0.0159 0.6817 0.2696; 0.1553 0.9356 0.2487; 0.0010 0.5082 0.5347; 0.9962 0.6738 0.7490; 0.1468 0.9516 0.7570; 0.3305 0.1814 0.2582; 0.5241 0.3954 0.2603; 0.5100 0.2486 0.5266; 0.3415 0.4833 0.0250; 0.5102 0.7428 0.9878; 0.4968 0.9283 0.2648; 0.5290 0.7428 0.5098; 0.4730 0.8982 0.7394; 0.8207 0.2368 0.0032; 0.6580 0.1563 0.2524; 0.6536 0.9912 0.5043; 0.8193 0.2394 0.5117; 0.6683 0.1449 0.7514; 0.8248 0.4035 0.7483; 0.6661 0.4953 0.9956; 0.8278 0.9280 0.2587; 0.6795 0.5076 0.5202; 0.8464 0.7565 0.5031; 0.6840 0.6727 0.7662; 0.8209 0.9211 0.7492", "Na": "0.1648 0.4067 0.2208; 0.3240 0.0125 0.0224; 0.3299 0.0276 0.4663; 0.3171 0.1484 0.7171; 0.5078 0.4268 0.7300; 0.3565 0.6353 0.7728; 0.6316 0.9781 0.9925; 0.8536 0.7720 0.0024", "Y": "0.9998 0.4996 0.9708; 0.1914 0.7786 0.9604; 0.2121 0.7880 0.5406; 0.4946 0.2521 0.9566; 0.3391 0.6728 0.2303; 0.3256 0.4676 0.4711; 0.8592 0.4051 0.2734; 0.6874 0.6701 0.2272", "O": "0.9874 0.0011 0.1915; 0.1581 0.2257 0.1903; 0.9811 0.1707 0.4401; 0.1210 0.4175 0.4324; 0.9818 0.0088 0.6884; 0.1325 0.2515 0.6852; 0.9885 0.1797 0.9446; 0.1836 0.4070 0.9601; 0.9900 0.5267 0.1844; 0.1643 0.7696 0.1893; 0.0181 0.6715 0.4686; 0.1317 0.9248 0.4351; 0.9988 0.4970 0.7320; 0.1655 0.7528 0.7397; 0.0179 0.6734 0.9412; 0.1366 0.9513 0.9418; 0.3311 0.0110 0.2387; 0.5017 0.2442 0.1861; 0.3294 0.2340 0.4461; 0.5353 0.4102 0.4556; 0.3050 0.9457 0.6587; 0.5133 0.2387 0.7159; 0.3161 0.1736 0.9301; 0.5005 0.4347 0.9484; 0.3608 0.4869 0.2296; 0.5131 0.7688 0.1912; 0.3499 0.6629 0.4461; 0.5032 0.8970 0.4507; 0.3081 0.4790 0.6724; 0.5231 0.7372 0.6967; 0.3423 0.6473 0.0074; 0.4255 0.8718 0.9241; 0.6609 0.9969 0.2113; 0.8267 0.2366 0.1986; 0.6583 0.1599 0.4499; 0.8380 0.4146 0.4796; 0.6437 0.9862 0.6973; 0.8202 0.2437 0.6999; 0.6709 0.1584 0.9426; 0.8179 0.4030 0.9508; 0.6795 0.4835 0.2003; 0.8592 0.7653 0.2216; 0.6873 0.6616 0.4412; 0.8225 0.9178 0.4540; 0.6953 0.5163 0.7073; 0.8391 0.7549 0.6971; 0.6738 0.6611 0.9769; 0.8263 0.9364 0.9305"}}, "notes_on_the_results": {"doubts": ["In r²SCAN the wurtzite cell would deform if it were wholly free, so its permittivity is only that of a held cell.", "The wurtzite phase's softest strain has a modulus of 19 GPa in r²SCAN+rVV10, 13 GPa in PBEsol, 18 GPa in LDA and 25 GPa in HSE06, so the constants d that involve it are uncertain.", "The methods disagree widely on the wurtzite phase's d33 with its plane clamped, in pm/V: from 11.49 to 21.32."]}, "run_times": ["one phase's search with PET-MAD, and its r²SCAN+rVV10 relaxations in our DFT code, 2 runs (96 atoms): 331 to 369 s each on 8 vCPUs (AMD EPYC, Intel Xeon).", "r²SCAN+rVV10 relaxations and responses to fields and strains, for 1 phase, in our DFT code (96 atoms): 7,210 s on 16 vCPUs (Intel Xeon).", "the phases relaxed again in r²SCAN, in our DFT code, with steps from PET-MAD (96 atoms): 114 s on 8 vCPUs (Intel Xeon).", "r²SCAN relaxations and responses to fields and strains, for 1 phase, in our DFT code (96 atoms): 5,206 s on 16 vCPUs (Intel Xeon).", "the phases relaxed again in PBEsol, in our DFT code, with steps from PET-MAD (96 atoms): 73 s on 8 vCPUs (Intel Xeon).", "PBEsol relaxations and responses to fields and strains, for 1 phase, in our DFT code (96 atoms): 5,639 s on 16 vCPUs (Intel Xeon).", "the phases relaxed again in LDA, in our DFT code, with steps from PET-MAD (96 atoms): 106 s on 8 vCPUs (Intel Xeon).", "LDA relaxations and responses to fields and strains, for 1 phase, in our DFT code (96 atoms): 2,310 s on 16 vCPUs (AMD EPYC).", "HSE06 relaxations and responses to fields and strains, for 1 phase, in our DFT code (96 atoms): 266 s on one H100."]}